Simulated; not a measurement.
{"formula": "Ca2CoRuO6", "space_group": "P-1", "property": "altermagnetism and spin splitting", "method": {"name": "r²SCAN+U (U = 2.3 eV on Co)", "program": "dft", "known_error": "Its classing of a given order agreed with a second analysis for all 137 antiferromagnets in our tests, so it is as sure as the calculated order and structure."}, "notes": ["These values belong to the calculated collinear order, which may well not be the real one, and another order would have others.", "The remaining notes are on the crystal's structure and ground state.", "A non-collinear magnetic order, of which none was calculated, may be lower.", "r²SCAN+U can choose the wrong magnetic order, or give one to a crystal that really has none."], "caution": "The crystal's structure or ground state is in some doubt; see the notes after the results.", "structure": {"cell": {"a": 5.36, "b": 5.391, "c": 5.386, "alpha": 119.05, "beta": 91.42, "gamma": 118.61}, "sites": [["Ca", "2i", 0.2639, 0.5177, 0.7645], ["Co", "1a", 0, 0, 0], ["Ru", "1f", 0.5, 0, 0.5], ["O", "2i", 0.1634, 0.9058, 0.6504], ["O", "2i", 0.3061, 0.512, 0.2047], ["O", "2i", 0.2996, 0.0031, 0.1968]], "relaxed_in": "r²SCAN+U (U = 2.3 eV on Co)", "starting_structure": "a calculated one from the Alexandria database"}, "values": {"is_altermagnet": false, "largest_spin_moment_within_a_sphere_μB": 2.93}, "ground_state": {"method": "r²SCAN+U", "program": "dft", "energy_above_hull_meV_per_atom": 35, "magnetic_order": "antiferromagnetic", "kind_of_order_is_decided_in_this_method": false}, "notes_on_the_results": {"notes": ["In the calculated order, spins are opposed in all of the Co–Ru pairs at 3.75 Å and in half at 3.85 Å. The real crystal's pattern can be another.", "It isn't an altermagnet, since a translation takes one spin's atoms to the other's, which makes the two spins' bands the same at every k-point. None of the orders that were searched is one.", "The remaining notes are on the crystal's structure and ground state.", "Another structure of this formula, one built by analogy with a form of Ca₂FeRuO₆, in space group P2_1/c, lies below the crystal.", "In its magnetic order, a distortion shifts atoms by up to 0.05 Å, which is averaged out in the structure that is given.", "The crystal has moments on Ru, which has no U, and in our tests on such compounds the gap in r²SCAN+U was typically a third of HSE06's.", "The ground state leaves out spin–orbit coupling, which is strong on Ru, and can change or remove the moments, and with them the order and any gap.", "In r²SCAN+U, a start with all its Co switched from high to low spin relaxes to about 67 meV per switched Co above the ground state, and to 51 in the best order found for the remaining spins. Any remaining spins were started parallel, so a start's first figure includes whatever that costs against their best order.", "In r²SCAN+U, a second search of the magnetic orders, which began from 0.1 μB on at least one Co, ends 5.1 meV per atom above the ground state. The balance between spin states depends strongly on the U, so the real crystal may be in another.", "A state with lower spins lies too close for these few starts to rule it out, so the kind of order isn't decided.", "Its competing phases had fewer starts in their searches, so one with Co may have a lower state too, which would raise the energy above the hull."]}}